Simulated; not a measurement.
{"formula": "La6CoIn2", "space_group": "C2/m", "property": "Bader charges", "method": {"name": "r²SCAN, with Bader's analysis of the density", "program": "our DFT code", "known_error": "In our tests on over 100 crystals, our DFT code's and VASP's mean charges of an element differed by 0.01 e in the median, and by about 0.3 e at most, in perchlorates, where our DFT code's match a calculation with all the electrons."}, "notes": ["Sites are numbered by element in the order of the structure's list, and are given only where an element's atoms differ by 0.05 e or more.", "A Bader charge is not an oxidation state: in a salt it's usually smaller, and in an alloy it also counts how the atoms share the space.", "Our own script averages the atoms' charges, and gives any maximum of the density on a bond between two like atoms of a non-metal or metalloid to those atoms.", "Electrons between the atoms, as in an electride, count as an atom's unless the density has a maximum there.", "The remaining notes are on the crystal's structure and ground state.", "r²SCAN puts the magnetic metals Cr, Fe and Co too low in energy beside many of their compounds, so one that has been made can seem unstable, most of all where that element is among its competing phases."], "values": {"mean_charges_e": {"La": 0.87, "Co": -1.51, "In": -1.86}, "charges_of_unlike_sites_e": {"La1": 0.81, "La2": 0.91}, "mean_basin_volumes_Å3": {"La": 28.8, "Co": 20.4, "In": 46.6}}, "structure": {"cell": {"a": 12.743, "b": 7.432, "c": 7.43, "beta": 125.54}, "sites": [["La", "4i", 0.24, 0, 0.2296], ["La", "8j", 0.0056, 0.2574, 0.2628], ["Co", "2a", 0, 0, 0], ["In", "4i", 0.2499, 0, 0.7489]], "relaxed_in": "r²SCAN", "starting_structure": "a calculated one from the Alexandria database"}, "ground_state": {"method": "r²SCAN", "program": "our DFT code", "energy_above_hull_meV_per_atom": 15, "magnetic_order": "none"}, "run_times": {"this_property": ["Our DFT code, r²SCAN single point with Bader charges (9 atoms, 300 k-points): 18 s on 16 vCPUs (AMD EPYC)."]}}